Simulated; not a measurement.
{"material": "amorphous SiO₂/largely crystalline HfO₂ with an oxide layer of 75% Ba and 25% Pb", "family": "dipole layers between amorphous silica and largely crystalline hafnia", "design": {"dopant": "Pb", "codopant": "Ba", "share": 75}, "added_cations_1e14_per_cm2": {"Ba": 5.44, "Pb": 1.81}, "method": "Learned potentials made this structure. NEP89 quenched the two films, and PET-MAD relaxed them, and then, with every mass set to 25 u, melted the middle of the stack at 5000 K, held it at 3200 K for 4.5 ps, cooled it to 1400 K in 9 ps and then to 100 K, and relaxed it. r²SCAN at 500 eV (PAW, Γ point, dipole correction) then relaxed it for up to 12 steps, towards 0.12 eV/Å. Atoms tagged 0 stayed where the potentials put them, and those tagged 2 moved as one body. The undoped stacks' and crystalline oxides' values were calculated beforehand in the DFT code, with the same PAW files. A threshold shift is the vacuum step of a blank, which is the same stack with a layer of HfO₂, less this stack's.", "check_against_measurements": "This method missed its check: for six elements, differences between mean shifts were 0.32 V off, where 0.25 was allowed and predicting no change gives 0.44. That supports a large change's direction, and not its size. The other quantities are unchecked. No measured shift was compared for Ba. No measured shift was compared for Pb.", "limits": "There is no silicon channel, gate metal or fixed charge, and the layer was put at the interface by hand. The potentials have no explicit long-range electrostatics. PET-MAD's energies favour large dipoles more than r²SCAN's do, so it probably exaggerates differences between layers. The slab's free faces can set its gap. The melt's height is fixed by an assumed volume for each oxide, which the added thickness mostly repeats.", "note": "This is one small glass. Its step scatters from glass to glass by 0.6 to 1.2 V, depending on the layer, so only the mean of many is a prediction. A state's shares are as the DFT code divides it among the atoms, and another division would give other shares.", "zero_of_the_shifts": "The blank only adds HfO₂ to HfO₂, which should shift nothing, yet its vacuum step lies 0.26 ± 0.05 V from that of the stack with no layer, for an unknown cause. So the zero of these shifts is unsure by about that much, and those from the blank were mostly more negative than the measured ones.", "threshold_shift_of_all_cells_V": {"mean": -1.368, "standard_error": 0.085, "cells": 128, "mean_from_the_stack_with_no_layer": -1.103}, "r2SCAN": {"vacuum_step_hafnia_less_silica_eV": -1.264, "slab_gap_eV": 3.547, "highest_filled_state_shares": {"O": 0.94, "Si": 0.03, "Hf": 0.0, "Ba": 0.01, "Pb": 0.02}, "lowest_empty_state_shares": {"O": 0.4, "Si": 0.0, "Hf": 0.6, "Ba": 0.0, "Pb": 0.0}, "threshold_shift_V": -0.002, "largest_force_left_eV_per_angstrom": 0.111, "dopants": {"Ba": {"effective_coordination_number": 5.12, "oxygen_bond_angstrom": 2.72, "share_of_its_oxygens_on_Si": 0.63, "share_of_its_oxygens_on_Hf": 0.44}, "Pb": {"effective_coordination_number": 3.59, "oxygen_bond_angstrom": 2.389, "share_of_its_oxygens_on_Si": 0.88, "share_of_its_oxygens_on_Hf": 0.12}}, "Si_O_Si_bridges": 40, "oxygens_on_one_Si": 16, "O_O_bonds": 0}, "structure_from_the_learned_potentials": {"cell_angstrom": [10.5, 10.5, 30.0], "elements": "O O Si O O O O O O Si Si O Si Si Si O O O Si O O O Si O O O Si Si O O Si O O O Si O Si O O Si O O O O O Si O Si O Si Si O O Si Si Si O O O O O Si O O O O Si Si O O O O Hf O O Hf Hf O O Hf O O O Hf O O O O O O O O O Hf O O O Hf Hf O O Hf O Hf O O Hf O Hf O Hf O O O Hf O Hf Hf O O O O O Hf Hf O Hf Hf Hf Hf O O O O O O Hf O O O O Hf O O Ba Ba O O Ba Ba O O O Pb O O Ba Ba Pb O", "tags": "0111101110000010111110111110000101101110001000100110001101101110110101012112212111112221121122221122211112222121211112222211211211111122112222221111111111111111", "positions_angstrom": [[4.499, 5.243, 8.169], [1.727, 2.678, 10.096], [6.391, 3.941, 11.446], [9.153, 8.089, 15.787], [1.291, 10.144, 11.274], [5.368, 9.921, 7.999], [6.767, 4.478, 12.922], [8.751, 1.044, 11.108], [7.965, 6.616, 11.335], [0.792, 3.009, 8.82], [7.914, 2.068, 6.545], [8.447, 5.785, 8.679], [2.76, 0.124, 5.805], [0.438, 2.083, 6.035], [7.848, 6.952, 9.766], [2.792, 8.955, 5.392], [1.944, 7.123, 12.406], [8.78, 9.882, 13.163], [10.044, 6.897, 16.629], [0.23, 7.617, 17.886], [6.192, 7.08, 9.365], [0.823, 3.657, 5.65], [2.884, 10.018, 11.178], [6.034, 1.019, 9.975], [6.342, 0.234, 12.34], [7.762, 3.456, 10.765], [1.439, 3.313, 11.623], [3.788, 9.513, 8.193], [1.086, 4.467, 8.101], [6.609, 2.054, 5.54], [2.963, 7.455, 6.222], [3.556, 9.067, 12.351], [4.731, 3.863, 5.915], [5.448, 2.691, 11.831], [4.975, 6.01, 9.536], [4.02, 1.155, 5.386], [2.91, 5.967, 11.695], [3.548, 7.667, 14.591], [3.779, 0.857, 11.437], [8.201, 5.135, 7.222], [9.337, 1.757, 5.792], [6.716, 5.608, 6.653], [10.285, 3.12, 11.865], [8.079, 3.522, 7.249], [2.84, 0.066, 7.424], [6.01, 0.874, 8.415], [5.6, 4.837, 10.438], [5.057, 2.26, 6.073], [9.622, 5.495, 6.451], [9.126, 2.651, 10.822], [5.338, 1.16, 11.423], [3.342, 8.028, 7.699], [1.396, 0.926, 5.345], [5.08, 5.308, 6.64], [2.622, 8.256, 13.419], [7.15, 3.246, 13.992], [7.493, 1.018, 7.736], [2.085, 2.73, 12.943], [4.013, 5.518, 12.735], [1.676, 6.366, 6.239], [3.646, 6.527, 10.331], [7.976, 9.02, 16.398], [9.769, 2.825, 9.367], [4.261, 6.503, 5.842], [3.394, 9.503, 9.738], [8.038, 1.994, 13.343], [0.707, 5.04, 6.589], [7.945, 0.559, 12.536], [0.707, 1.94, 7.617], [1.753, 4.88, 11.347], [5.08, 1.998, 7.686], [7.601, 8.504, 17.959], [9.083, 4.683, 23.116], [7.445, 3.486, 19.946], [0.692, 6.557, 15.535], [3.832, 2.096, 24.222], [7.332, 2.097, 24.224], [6.028, 3.069, 17.341], [5.581, 6.046, 24.597], [1.997, 1.851, 17.974], [2.876, 7.366, 19.811], [7.4, 0.511, 19.004], [5.5, 9.91, 20.853], [7.552, 4.435, 16.72], [0.328, 8.82, 22.84], [9.084, 3.241, 24.646], [3.831, 8.819, 22.837], [1.933, 4.806, 20.998], [5.834, 2.673, 14.673], [3.836, 6.097, 22.638], [0.833, 3.468, 18.39], [2.582, 9.879, 20.89], [7.326, 8.818, 22.839], [9.076, 9.932, 23.123], [7.33, 6.099, 22.638], [9.077, 0.797, 24.596], [2.047, 2.195, 20.22], [9.133, 1.226, 17.953], [5.579, 9.936, 23.126], [7.336, 3.569, 22.83], [2.081, 3.239, 24.64], [0.386, 3.459, 20.256], [5.405, 2.084, 20.395], [3.612, 1.143, 20.64], [6.0, 5.831, 16.053], [0.332, 6.1, 22.637], [5.584, 4.685, 23.115], [5.58, 0.8, 24.603], [0.328, 7.342, 24.226], [8.696, 10.027, 21.014], [3.83, 7.343, 24.226], [3.61, 0.468, 18.707], [9.076, 8.487, 24.651], [5.546, 5.002, 20.984], [5.584, 3.658, 19.099], [3.825, 4.56, 18.886], [7.53, 5.574, 20.447], [0.33, 2.096, 24.22], [2.079, 6.044, 24.593], [3.834, 3.568, 22.828], [2.08, 0.797, 24.593], [0.328, 0.848, 22.637], [5.65, 7.643, 19.631], [7.578, 1.605, 20.654], [7.326, 7.343, 24.227], [8.179, 4.083, 14.89], [5.957, 7.267, 17.421], [2.079, 9.931, 23.121], [7.282, 9.027, 19.977], [3.618, 5.696, 20.461], [2.893, 2.064, 16.303], [6.541, 8.602, 15.761], [9.509, 1.948, 19.986], [0.511, 0.682, 17.517], [3.837, 0.848, 22.639], [2.079, 8.486, 24.649], [4.034, 8.931, 19.535], [6.692, 5.493, 18.549], [7.327, 0.849, 22.64], [0.332, 3.569, 22.826], [5.577, 8.49, 24.655], [2.083, 4.683, 23.115], [9.08, 6.046, 24.595], [5.582, 3.243, 24.641], [3.633, 4.155, 14.858], [9.859, 7.404, 13.082], [8.313, 7.364, 20.308], [8.957, 5.794, 17.052], [0.346, 7.779, 20.35], [5.937, 7.129, 13.428], [8.318, 0.084, 16.429], [9.347, 4.779, 20.958], [1.412, 9.114, 14.067], [10.068, 9.98, 9.528], [8.66, 8.335, 9.478], [8.758, 2.885, 17.227], [5.308, 0.773, 16.318], [0.462, 1.004, 14.02], [2.037, 8.374, 16.321], [4.361, 8.467, 17.578]]}, "structure_after_r2SCAN": {"cell_angstrom": [10.5, 10.5, 30.0], "elements": "O O Si O O O O O O Si Si O Si Si Si O O O Si O O O Si O O O Si Si O O Si O O O Si O Si O O Si O O O O O Si O Si O Si Si O O Si Si Si O O O O O Si O O O O Si Si O O O O Hf O O Hf Hf O O Hf O O O Hf O O O O O O O O O Hf O O O Hf Hf O O Hf O Hf O O Hf O Hf O Hf O O O Hf O Hf Hf O O O O O Hf Hf O Hf Hf Hf Hf O O O O O O Hf O O O O Hf O O Ba Ba O O Ba Ba O O O Pb O O Ba Ba Pb O", "tags": "0111101110000010111110111110000101101110001000100110001101101110110101012112212111112221121122221122211112222121211112222211211211111122112222221111111111111111", "positions_angstrom": [[4.499, 5.243, 8.169], [1.752, 2.673, 10.079], [6.433, 3.88, 11.532], [9.228, 7.749, 15.876], [1.285, 10.176, 11.301], [5.368, 9.921, 7.999], [6.828, 4.337, 13.045], [8.772, 0.96, 11.077], [7.992, 6.475, 11.375], [0.792, 3.009, 8.82], [7.914, 2.068, 6.545], [8.447, 5.785, 8.679], [2.76, 0.124, 5.805], [0.438, 2.083, 6.035], [7.848, 6.885, 9.826], [2.792, 8.955, 5.392], [2.042, 7.05, 12.489], [8.793, 9.737, 13.091], [10.231, 6.662, 16.753], [0.354, 7.478, 17.995], [6.197, 7.007, 9.433], [0.823, 3.657, 5.65], [2.875, 10.018, 11.176], [6.058, 1.051, 9.97], [6.356, 0.138, 12.284], [7.804, 3.395, 10.853], [1.481, 3.218, 11.64], [3.788, 9.513, 8.193], [1.086, 4.467, 8.101], [6.609, 2.054, 5.54], [2.963, 7.455, 6.222], [3.529, 9.092, 12.36], [4.731, 3.863, 5.915], [5.488, 2.624, 11.915], [4.998, 5.918, 9.584], [4.02, 1.155, 5.386], [2.973, 5.867, 11.794], [3.697, 7.732, 14.601], [3.795, 0.847, 11.396], [8.201, 5.135, 7.222], [9.337, 1.757, 5.792], [6.716, 5.608, 6.653], [10.332, 2.99, 11.88], [8.079, 3.522, 7.249], [2.84, 0.066, 7.424], [6.01, 0.874, 8.415], [5.642, 4.73, 10.469], [5.057, 2.26, 6.073], [9.622, 5.495, 6.451], [9.155, 2.576, 10.837], [5.358, 1.117, 11.418], [3.342, 8.028, 7.699], [1.396, 0.926, 5.345], [5.08, 5.308, 6.64], [2.687, 8.234, 13.458], [7.21, 3.052, 14.068], [7.493, 1.018, 7.736], [2.135, 2.583, 12.933], [4.085, 5.403, 12.825], [1.676, 6.366, 6.239], [3.677, 6.406, 10.406], [8.127, 8.712, 16.585], [9.777, 2.816, 9.382], [4.261, 6.503, 5.842], [3.362, 9.481, 9.734], [8.081, 1.832, 13.34], [0.707, 5.04, 6.589], [7.96, 0.43, 12.486], [0.707, 1.94, 7.617], [1.78, 4.803, 11.475], [5.08, 1.998, 7.686], [7.793, 8.151, 18.128], [9.316, 4.317, 23.324], [7.684, 3.125, 20.128], [0.913, 6.395, 15.673], [4.065, 1.731, 24.43], [7.565, 1.732, 24.432], [6.301, 2.733, 17.499], [5.814, 5.68, 24.805], [2.258, 1.567, 18.186], [3.08, 6.98, 20.056], [7.649, 0.159, 19.19], [5.723, 9.558, 21.057], [7.797, 4.133, 16.884], [0.561, 8.454, 23.048], [9.318, 2.875, 24.854], [4.064, 8.453, 23.045], [2.169, 4.434, 21.222], [5.909, 2.438, 14.739], [4.069, 5.732, 22.846], [1.079, 3.163, 18.647], [2.818, 9.511, 21.088], [7.559, 8.452, 23.047], [9.309, 9.566, 23.332], [7.563, 5.733, 22.846], [9.31, 0.432, 24.804], [2.293, 1.824, 20.46], [9.376, 0.926, 18.127], [5.812, 9.57, 23.334], [7.569, 3.203, 23.038], [2.314, 2.873, 24.848], [0.629, 3.078, 20.498], [5.652, 1.729, 20.571], [3.873, 0.768, 20.829], [6.203, 5.539, 16.221], [0.565, 5.734, 22.845], [5.817, 4.32, 23.323], [5.813, 0.435, 24.811], [0.562, 6.976, 24.434], [8.905, 9.667, 21.215], [4.063, 6.978, 24.434], [3.834, 0.119, 18.89], [9.309, 8.121, 24.859], [5.783, 4.646, 21.184], [5.833, 3.307, 19.259], [4.039, 4.148, 19.12], [7.766, 5.192, 20.65], [0.563, 1.73, 24.428], [2.312, 5.678, 24.801], [4.067, 3.202, 23.036], [2.313, 0.431, 24.801], [0.561, 0.483, 22.845], [5.849, 7.34, 19.775], [7.805, 1.239, 20.847], [7.559, 6.977, 24.436], [8.275, 3.793, 15.006], [6.112, 6.941, 17.6], [2.312, 9.565, 23.329], [7.497, 8.681, 20.148], [3.846, 5.311, 20.675], [3.165, 1.831, 16.53], [6.651, 8.377, 15.983], [9.731, 1.596, 20.17], [0.763, 0.419, 17.721], [4.071, 0.483, 22.847], [2.313, 8.12, 24.857], [4.202, 8.555, 19.708], [6.914, 5.144, 18.732], [7.56, 0.483, 22.848], [0.565, 3.203, 23.034], [5.81, 8.124, 24.863], [2.317, 4.317, 23.323], [9.313, 5.68, 24.803], [5.816, 2.877, 24.849], [3.698, 3.794, 14.826], [9.935, 7.274, 13.112], [8.506, 6.998, 20.472], [9.239, 5.473, 17.185], [0.545, 7.393, 20.514], [6.022, 6.947, 13.65], [8.553, -0.245, 16.627], [9.582, 4.416, 21.175], [1.425, 8.999, 14.12], [10.054, 9.915, 9.526], [8.636, 8.295, 9.583], [9.012, 2.582, 17.366], [5.488, 0.519, 16.427], [0.443, 0.838, 13.898], [2.154, 8.252, 16.416], [4.422, 7.997, 17.76]]}, "run_times": ["melt and quench of 2 cells with the learned potential PET-MAD, 64 runs (160 atoms): 2,989 to 5,808 s each on 4 vCPUs (AMD EPYC, Intel Xeon).", "r²SCAN relaxation, 128 runs (160 atoms): 133 to 1,210 s each on 16 vCPUs (AMD EPYC, Intel Xeon).", "HSE06 single point, 4 runs (160 atoms): 426 to 1,100 s each on 16 vCPUs (AMD EPYC, Intel Xeon)."]}